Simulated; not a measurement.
{"formula": "Ca2Ag3Al2", "space_group": "C2/m", "property": "plasma frequency and Fermi velocity", "method": {"name": "r²SCAN", "program": "The DFT code and BoltzTraP2 26.3.1", "known_error": "In our tests on 28 metals, its plasma frequencies missed the measured ones by 13% in the median and were mostly too high, most of all in the magnets Fe and FeSn, at 1.7 and 2.6 times the measured."}, "notes": ["BoltzTraP2 interpolated the bands from 1009 irreducible k-points. The sums over the Fermi surface are at 300 K, without spin–orbit coupling. The plasma frequency is Drude's, unscreened. All electrons are taken to have one mean free path λ, which isn't calculated. Correlations that make electrons heavier are left out."], "structure": {"cell": {"a": 10.956, "b": 4.34, "c": 7.242, "beta": 116.44}, "sites": [["Ca", "4i", 0.3574, 0, 0.24], ["Ag", "2a", 0, 0, 0], ["Ag", "4i", 0.1367, 0, 0.4358], ["Al", "4i", 0.3673, 0, 0.7907]], "relaxed_in": "r²SCAN", "starting_structure": "a calculated one from the Alexandria database"}, "values": {"plasma_frequency_eV": 3.97, "rms_fermi_velocity_1e5_m_per_s": 5.55, "resistivity_times_mean_free_path_1e-16_ohm_m2": 19.1, "lowest_plasma_frequency_eV": 2.45, "highest_plasma_frequency_eV": 5.09, "resistivity_times_mean_free_path_along_best_axis_1e-16_ohm_m2": 13.0, "resistivity_times_mean_free_path_along_worst_axis_1e-16_ohm_m2": 41.9}, "ground_state": {"method": "r²SCAN", "program": "dft", "energy_above_hull_meV_per_atom": 64, "magnetic_order": "none"}, "notes_on_the_results": {"notes": ["The plasma frequency is 5.09 eV along b, 3.93 at 22° from the normal to the ab plane and 2.45 at 3° from [10−1], with a root mean square of 3.97. On their own k-mesh, these sums have 0.43 states per eV and atom at the Fermi level.", "The resistivity times λ is 13.0 × 10⁻¹⁶ Ω m² along b, 17.8 at 25° from the normal to the ab plane and 41.9 along [10−1], with a harmonic mean of 19.1."]}, "run_times": {"this_property": ["r²SCAN single point with band energies, 5 runs (7 atoms, 288 k-points): from 8 s (bands at 144 k-points) to 16 s (bands at 1,009 k-points) on 16 vCPUs (AMD EPYC), summing to 60 s.", "BoltzTraP2, band interpolation and Boltzmann transport, 3 runs (7 atoms, 5 bands): from 10 s (352 irreducible k-points) to 14 s (1,009 irreducible k-points) on 4 vCPUs (AMD EPYC), summing to 35 s.", "Together these used 18 vCPU-minutes."]}}